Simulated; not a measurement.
{"formula": "In5Sn2Bi5", "space_group": "C2/m", "property": "relaxed structure and formation energy", "method": {"name": "r²SCAN+rVV10", "program": "dft", "known_error": "On compounds with a large volume per atom in our tests, it missed measured formation enthalpies by 0.06 eV per atom and volumes by 1.7% on average. Its competing phases and elements may have used one too. Put on one zero, their energies agreed within 0.13 meV per atom in nine of ten, but about one magnetic run in fifty ended in another state."}, "notes": ["DFT took every step of the relaxation. No distortion of lower symmetry was looked for, except any that an order of spins or orbitals brings, so the crystal may be unstable against one.", "The values with spin–orbit coupling rest on a further run, with no atom moved. All the others leave it out.", "The hull is built from a list of measured and predicted phases of these elements, in the same method. Most of those were relaxed by a learned potential and then loosely by DFT, which in a few left the potential's cell as it was.", "Without spin–orbit coupling, which lowers free atoms of Tl, Pb, Bi and Po, the cohesive energy is too high.", "The states at the Fermi level are averaged over about 0.1 eV.", "A label such as In1 counts that element's sites, in the structure's order.", "The formation energy is relative to fcc In, grey Sn and rhombohedral Bi.", "Our list of phases has no other structure of this formula, so none was compared."], "caution": "Some of these results are doubtful; see the notes after them.", "structure": {"cell": {"a": 11.89, "b": 5.439, "c": 11.631, "beta": 113.09}, "sites": [["In", "2a", 0, 0, 0], ["In", "4i", 0.221, 0, 0.5503], ["In", "4i", 0.2405, 0, 0.2593], ["Sn", "4i", 0.464, 0, 0.7963], ["Bi", "2d", 0, 0.5, 0.5], ["Bi", "4i", 0.028, 0, 0.6965], ["Bi", "4i", 0.2972, 0, 0.9499]], "relaxed_in": "r²SCAN+rVV10", "before_relaxation": {"source": "a calculated one from the Alexandria database", "space_group": "C2/m", "cell": {"a": 11.83, "b": 5.506, "c": 11.905, "beta": 112.23}, "sites": [["In", "2a", 0, 0, 0], ["In", "4i", 0.2304, 0, 0.5621], ["In", "4i", 0.2468, 0, 0.2525], ["Sn", "4i", 0.4777, 0, 0.8091], ["Bi", "2d", 0, 0.5, 0.5], ["Bi", "4i", 0.0151, 0, 0.6896], ["Bi", "4i", 0.286, 0, 0.9381]]}}, "values": {"formation_energy_eV_per_atom": 0.087, "energy_above_hull_meV_per_atom": 120, "cohesive_energy_eV_per_atom": 2.65, "band_gap_eV": 0.0, "states_at_fermi_level_per_eV_per_atom": 0.52, "unenhanced_sommerfeld_coefficient_mJ_per_K2_per_mol_of_atoms": 1.24, "density_g_per_cm3": 8.91, "volume_Å3_per_atom": 28.83, "magnetic_order": "none", "formation_energy_with_spin_orbit_eV_per_atom": 0.084, "band_gap_with_spin_orbit_eV": 0.0, "states_at_fermi_level_with_spin_orbit_per_eV_per_atom": 0.51, "dimensions_of_bonding": 3, "is_polar": false, "nearest_neighbours_Å": {"In–In": 3.14, "Sn–Bi": 3.15, "In–Bi": 3.22}, "neighbours": {"In1": "2 In at 3.24 Å, 4 Sn at 3.52 Å and 6 Bi (4 at 3.53 and 2 at 3.67 Å)", "In2": "5 In (2 at 3.14, 2 at 3.42 and 1 at 3.48 Å), 1 Sn at 3.17 Å and 5 Bi at 3.22 to 3.67 Å", "In3": "4 In (1 at 3.24, 2 at 3.42 and 1 at 3.48 Å), 6 Bi at 3.25 to 3.76 Å and 2 Sn at 3.53 Å", "Sn": "5 Bi (4 at 3.15 to 3.19 and 1 at 3.64 Å) and 5 In (1 at 3.17, 2 at 3.52 and 2 at 3.53 Å)", "Bi1": "8 In (2 at 3.25, 2 at 3.59 and 4 at 3.67 Å), 4 Bi at 3.48 Å and 2 Sn at 3.64 Å", "Bi2": "2 Sn at 3.16 Å, 6 In at 3.22 to 3.76 Å and 3 Bi (1 at 3.40 and 2 at 3.48 Å)", "Bi3": "2 Sn at 3.15 and 3.19 Å, 3 Bi (2 at 3.32 and 1 at 3.40 Å) and 4 In (2 at 3.53 and 2 at 3.56 Å)"}, "lowest_mixture_of_other_formulas": [{"formula": "InBi", "space_group": "F-43m", "share_of_atoms": 0.833, "formation_energy_eV_per_atom": -0.04, "structure_is_from": "the Materials Project"}, {"formula": "Sn", "share_of_atoms": 0.167}], "energy_above_that_mixture_meV_per_atom": 120, "lower_form_from_a_second_start": {"space_group": "C2/m", "cell": {"a": 12.995, "b": 4.524, "c": 12.979, "beta": 110.41}, "sites": [["In", "2a", 0, 0, 0], ["In", "4i", 0.2371, 0, 0.6066], ["In", "4i", 0.3086, 0, 0.2536], ["Sn", "4i", 0.5023, 0, 0.8375], ["Bi", "2d", 0, 0.5, 0.5], ["Bi", "4i", -0.0794, 0, 0.6403], ["Bi", "4i", 0.302, 0, 0.9211]]}}, "notes_on_the_results": {"notes": ["Started from a learned potential's guess instead, DFT relaxes the crystal into another form, with space group C2/m and 29.80 Å³ per atom, which is 14 meV per atom lower, and which the energy above the hull doesn't count.", "Neighbours in that form: In1 has 4 Sn at 3.10 Å and 4 Bi at 3.31 Å. In2 has 4 In (2 at 3.09 and 2 at 3.68 Å), 5 Bi (1 at 3.15, 2 at 3.20 and 2 at 3.68 Å) and 1 Sn at 3.69 Å. In3 has 1 Sn at 3.08 Å, 2 In at 3.09 Å and 4 Bi (2 at 3.17, 1 at 3.30 and 1 at 3.69 Å). Sn has 4 In (1 at 3.08, 2 at 3.10 and 1 at 3.69 Å) and 4 Bi (1 at 3.15, 1 at 3.28 and 2 at 3.30 Å). Bi1 has 4 Bi at 3.29 Å and 6 In (2 at 3.30 and 4 at 3.68 Å). Bi2 has 4 In (1 at 3.15, 2 at 3.20 and 1 at 3.69 Å), 2 Bi at 3.29 Å and 2 Sn at 3.30 Å. Bi3 has 2 Sn at 3.15 and 3.28 Å, 4 In (2 at 3.17 and 2 at 3.31 Å) and 2 Bi at 3.62 Å.", "The other values and the later notes are of the crystal, and not of that form.", "The InBi in the mixture lies 13 meV per atom below a measured form, which is in space group P4/nmm (COD 9008957).", "No moments survive from a start with parallel spins."]}, "run_times": {"relaxation_and_ground_state": ["The learned potential PET-MAD, first guess at the structure, which DFT may not use (12 atoms): 17 s on 4 vCPUs (AMD EPYC).", "r²SCAN+rVV10 single point, 10 runs (12 atoms): from 11 s (128 k-points, light settings) to 77 s (120 k-points, spin-polarised, light settings) on 4 vCPUs, summing to 4.4 min.", "r²SCAN+rVV10 single point, 3 runs: from 3 s (12 atoms, 288 k-points) to 4 s (24 atoms, 64 k-points, spin-polarised, light settings) on one H100 GPU, summing to 10 s.", "r²SCAN+rVV10 single point, 4 runs (light settings): from 14 s (12 atoms, 120 k-points, spin-polarised) to 76 s (24 atoms, 60 k-points, spin-polarised) on 16 vCPUs, summing to 2.0 min.", "r²SCAN+rVV10 relaxation, 4 runs (12 atoms): from 11 s (48 k-points, 9 steps) to 3.2 min (288 k-points, 7 steps) on 16 vCPUs, summing to 4.2 min.", "r²SCAN+rVV10 relaxation (12 atoms, 50 k-points, 7 steps): 37 s on 4 vCPUs (Intel Xeon 6975P-C).", "r²SCAN+rVV10 relaxation (12 atoms, 288 k-points, 8 steps): 5 s on one H100 GPU.", "r²SCAN+rVV10 single point with band energies (12 atoms, 128 k-points, bands at 218 k-points): 3 s on one H100 GPU.", "r²SCAN+rVV10 single point with density of states (12 atoms, 64 k-points, 512-point k-mesh for the density of states): 3 s on one H100 GPU.", "r²SCAN+rVV10+SOC single point with density of states (12 atoms, 64 k-points, 512-point k-mesh for the density of states): 34 s on 16 vCPUs (AMD EPYC).", "Together these used 2.2 vCPU-hours and 22 s of an H100."]}}